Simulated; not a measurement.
{"formula": "MnPd4In3", "space_group": "P4/mmm", "property": "magnetic ground state among collinear orders", "method": {"name": "r²SCAN", "program": "dft", "known_error": "On metals of V to Ni other than oxides and halides in our tests, it told rightly whether a magnet has a net moment or is an antiferromagnet in 82 of 96, made strong magnets' net moments 14% too large on average, and gave moments to 13 of 22 that have no magnetic order. Its competing phases and elements may have used any of our builds. Put on one zero, their energies agreed within 0.13 meV per atom in nine of ten, but about one magnetic run in fifty ended in another state."}, "notes": ["The moments are spins alone, and a site's is that within a sphere whose radius is about 0.4 of its atom's shortest bond.", "Moments that are too large can reverse the polarisation's sign, as they do in iron.", "In our tests r²SCAN made most magnetic metals' net moments too large, a few by over half. A weak moment can be several times too large, and even a large one may not be real."], "caution": "Some of these results are doubtful; see the notes after them.", "structure": {"cell": {"a": 4.554, "c": 6.495}, "sites": [["Mn", "1a", 0, 0, 0], ["Pd", "4i", 0, 0.5, 0.2458], ["In", "1b", 0, 0, 0.5], ["In", "1c", 0.5, 0.5, 0], ["In", "1d", 0.5, 0.5, 0.5]], "relaxed_in": "r²SCAN", "starting_structure": "a calculated one from the Alexandria database"}, "values": {"magnetic_order": "ferromagnetic", "kind_of_order_is_decided_in_this_method": false, "net_moment_μB_per_formula_unit": 4.43, "magnetisation_T": 0.38, "site_moments_μB": {"Mn": 4.28, "Pd": 0.04}, "spin_polarisation_at_fermi_level_percent": -10, "list_of_orders": [{"order": "spins opposed in none of the Mn–Mn pairs at 4.55 Å and all at 6.49 Å", "energy_meV_per_magnetic_atom": -33}, {"order": "spins opposed in all of the Mn–Mn pairs at 4.55 Å and all at 6.49 Å", "energy_meV_per_magnetic_atom": -29}, {"order": "spins opposed in half of the Mn–Mn pairs at 4.55 Å and all at 6.49 Å", "energy_meV_per_magnetic_atom": -28}, {"order": "parallel spins", "energy_meV_per_magnetic_atom": 0}]}, "ground_state": {"method": "r²SCAN", "program": "dft", "energy_above_hull_meV_per_atom": 7}, "notes_on_the_results": {"notes": ["By their coarse meshes of k-points, the list's energies can be several meV off.", "The polarisation is averaged over about 0.1 eV, and is negative since it favours the minority spin.", "The magnetic order is undecided, since the states that were compared may fill their orbitals differently. The values are for the one that ends lowest.", "This is the lowest state found from six collinear starts. The list's distances and energies, per Mn, are from rougher runs with fewer k-points, on the structure relaxed from parallel spins. With the full k-points, and relaxed only where that promised a gain, the best other state lies 27 meV per Mn higher. The list leaves out further states, from +15.7 up.", "The rougher runs and the final ones disagree by far more than their k-points explain, so they probably reached different fillings of the orbitals. So the differences from parallel spins in the list aren't couplings of the spins, and the order is in doubt."]}}